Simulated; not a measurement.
{"conductor": "Al3Zr (D023)", "grain_boundary": "asymmetric 73° boundary (1 0 -1)/(2 -1 -9)", "series": ["Asymmetric high-angle grain boundaries in Al3Zr (D023)"], "method_of_the_energies": "Plane-wave PAW DFT in our DFT code, at 0 K, without vibrations or spin–orbit coupling. The periodic cell has 184 atoms, and two boundaries about 15 Å apart, which an inversion makes alike. r²SCAN relaxed its atoms (to 0.015 eV/Å, on a coarser mesh, and without the program's test for saddles) and its third vector. The energies are single points on a mesh of 18 k-points in the whole zone, in a single layer along the normal, with a Gaussian smearing of 0.15 eV extrapolated to none, and with the search for lower electronic states on. Those in PBEsol and RPBE are on r²SCAN's structures, scaled evenly to each method's own bulk volume. The plane waves fade out smoothly around 450 eV in r²SCAN, 450 eV in PBEsol and 450 eV in RPBE. The boundary's energy is the excess over the perfect crystal, strained as each grain is, on the same k-points in the plane, so that much of their error cancels.", "method_of_the_resistance": "Landauer transmission at zero bias between two semi-infinite perfect crystals, from plane-wave PAW DFT in our DFT code, in r²SCAN, PBEsol and LAK (the meta-GGA of Lebeda, Aschebrock and Kümmel), all on one structure. The junction's potential comes from a slab of 279 atoms, with about 15 Å or more of each crystal, k-points that span 38 Å or more, a Gaussian smearing of 0.1 eV and no search for lower electronic states. Each crystal's potential comes from a bulk run of its own. The plane waves fade out smoothly around 300 eV in r²SCAN, 300 eV in PBEsol and 570 eV in LAK. The conductance per area, G, is averaged over the electrons' energies at 300 K, with the atoms at rest, and is summed over 50 inequivalent k-points in r²SCAN, on a fixed mesh of 12×8. With G₁ and G₂ the perfect crystals' ballistic conductances, the specific resistance is 1/G − (1/G₁ + 1/G₂)/2, a formula that takes the arriving electrons' directions to be randomised. 1 fΩ m² is 10⁻¹⁵ Ω m². The junction is one boundary of the periodic cell, cut midway to the next on each side, and not relaxed again. The program's second, refined self-consistent run was left out.", "structure_found_by": "Learned potentials only proposed the structures. 4 independent searches, and one more from their best, made 24,631 trials on the learned NEP89 and PET-MAD-XS, many with annealing, that varied the grains' slide and the boundary's number of atoms, and exchanged unlike atoms, at the crystal's own composition. The learned PET-MAD ranked the best, and another learned potential annealed the lowest again. r²SCAN relaxed 12 candidates, and this is the lowest that ended soundly, as the relaxation's mesh ranked them. No larger repeat was tried, and the search kept the boundary to a layer about 10 Å thick.", "tests": "These tests began from our usual meshes, which have a single layer of k-points along the normal. We tested one randomly drawn high-angle boundary in each of nine conductors, in r²SCAN. Grains about 1.7 times as thick changed the energy by at most 3%. Outside MoSi2, they changed the resistance by 4% in Cu and by under 2% in the rest. In six, 18 Å of each crystal in place of 11, and a finer sum over k-points, each changed the resistance by under 1%. MoSi2's changed by 7% with a longer slab and by 2% with a finer sum. Searches twice as long, from other seeds, changed the energy by at most 1.9% for eight boundaries in elemental metals and eight in compounds, but two of their resistances by 5 and 9%. For one boundary each in CoAl, RhAl, IrAl, NiSi and NiSi2, 22 Å of each crystal in place of 15 changed the resistance by at most 0.4%, though a crystal's potential had strayed by up to 0.5 eV. On 15 ordered grain boundaries in 11 conductors, 25 Å of each crystal in the slab changed the resistance by at most 0.5%. As a second code, SIESTA with TBtrans repeated 21 of our smaller general boundaries and faults in PBEsol, on the same structures and by the same formula. Of those, 9 had guests, and all were drawn at random. Our DFT code's whole resistance differed from SIESTA's by a median 0.9%, and by at most 19%.", "lab_check": "We found no usable measurement of the resistance of a boundary or fault in such a compound. On elemental metals' clean boundaries this method missed its lab check, as in earlier studies, since real polycrystals resisted up to several times as much. These energies haven't been compared with measurements.", "geometry": {"chosen": "At random, from the boundaries with unlike planes on the two sides that fit a small periodic cell, are turned by over 15° and lie over 10° from a symmetric one. It stands for a general boundary, but isn't a draw from a real film's.", "lower grain": {"plane": "(1 0 -1)", "along_x": "[-1 -1 -1]"}, "upper grain": {"plane": "(2 -1 -9)", "along_x": "[-1 -2 0]"}, "disorientation_deg": 73, "that_smallest_equivalent_rotation's_axis_from_the_boundary's_normal_deg": 33, "largest_strain_of_either_grain_in_the_plane_percent": 0.68, "r²SCAN_lattice_constants_A": [4.002, 4.002, 17.224]}, "doubts": ["Some of these results are doubtful; see the notes after them."], "energy_J_m2": {"r²SCAN": 1.16, "PBEsol": 1.19, "RPBE": 1.04}, "resistance": {"r²SCAN": {"specific_resistance_fOhm_m2": 3.16, "conductance_per_fOhm_m2": 0.1771, "perfect_crystal's_ballistic_conductance_per_fOhm_m2": {"lower grain": 0.434, "upper grain": 0.374}, "percent_of_channels_reflected": {"lower grain": 59.2, "upper grain": 52.7}, "percent_that_must_reflect_for_want_of_a_channel_at_the_same_wavevector_of_this_cell": {"lower grain": 18.0, "upper grain": 5.0}, "change_in_the_resistance_on_every_other_k_point_percent": -3.4}, "PBEsol": {"specific_resistance_fOhm_m2": 3.08, "conductance_per_fOhm_m2": 0.1802, "perfect_crystal's_ballistic_conductance_per_fOhm_m2": {"lower grain": 0.439, "upper grain": 0.375}, "percent_of_channels_reflected": {"lower grain": 58.9, "upper grain": 52.0}, "percent_that_must_reflect_for_want_of_a_channel_at_the_same_wavevector_of_this_cell": {"lower grain": 18.0, "upper grain": 4.0}, "change_in_the_resistance_on_every_other_k_point_percent": -2.6}, "LAK": {"specific_resistance_fOhm_m2": 3.17, "conductance_per_fOhm_m2": 0.1769, "perfect_crystal's_ballistic_conductance_per_fOhm_m2": {"lower grain": 0.432, "upper grain": 0.376}, "percent_of_channels_reflected": {"lower grain": 59.1, "upper grain": 52.9}, "percent_that_must_reflect_for_want_of_a_channel_at_the_same_wavevector_of_this_cell": {"lower grain": 17.0, "upper grain": 5.0}, "change_in_the_resistance_on_every_other_k_point_percent": -3.8}}, "its_range_across_methods_as_percent_of_their_mean": 2.8, "resistivity_that_one_such_boundary_across_a_line_every_10_nm_would_add_uOhm_cm": {"r²SCAN": 31.6, "PBEsol": 30.8, "LAK": 31.7}, "resistance_over_that_of_a_wall_that_scatters_every_electron_at_random": {"r²SCAN": 1.3, "PBEsol": 1.2, "LAK": 1.3}, "copper_by_the_same_methods": {"of": "the mean of six asymmetric high-angle grain boundaries", "specific_resistance_fOhm_m2": {"r²SCAN": 0.185, "PBEsol": 0.184, "LAK": 0.19}, "this_one's_over_that": {"r²SCAN": 17, "PBEsol": 17, "LAK": 17}}, "another_form_of_this_boundary": {"about": "In r²SCAN, the highest form on which one of the searches ended, as the relaxation's mesh ranked them.", "energy_J_m2": 1.17, "specific_resistance_fOhm_m2": 3.19}, "the_boundary": {"about": "In r²SCAN, against the perfect crystal with as many atoms. An atom is disturbed if its dozen or so nearest neighbours lie, as a root mean square, over 0.28 Å from their places on either side, where one of the wrong element counts as missing.", "repeat's_area_A2": 105.8, "excess_volume_A3_per_A2": 0.3, "disturbed_atoms_per_nm2": 31.2, "thickness_of_their_layer_A": 5.9, "change_in_pairs_within_3.51_A_per_nm2": {"Al–Al": -13.2, "Al–Zr": -6.6, "Zr–Zr": 1.9}, "shortest_distances_A": {"Al–Al": {"here": 2.53, "in_the_bulk": 2.83}, "Al–Zr": {"here": 2.69, "in_the_bulk": 2.83}, "Zr–Zr": {"here": 3.28, "in_the_bulk": 4.0}}, "roomiest_hole's_distance_to_its_atoms_A": {"here": 2.43, "in_the_bulk": 2.02}}, "structure": {"repeat_in_the_plane_A": [[9.0065, 0.0, 0.0], [-2.667, 11.7498, 0.0]], "lower_crystal": {"fills_the_heights_below_A": -0.231, "vectors_A": [[-0.889, 3.9166, 0.0], [-9.0065, 0.0, 0.0], [-0.8773, -0.2003, 3.899]], "atoms_A": [["Zr", 2.576, -0.441, -0.462], ["Zr", -9.816, -3.276, -3.437], ["Al", 4.065, -0.1, 1.95], ["Al", 4.059, 1.958, 0.0], ["Al", 0.003, -1.029, 0.974], ["Al", -0.003, 1.029, -0.974], ["Al", -1.578, -1.391, -1.46], ["Al", -5.663, -2.325, -2.439]]}, "atoms_between_A": [["Al", 4.056, 1.959, -0.002], ["Al", 3.17, 5.875, 0.0], ["Al", 2.283, 9.791, 0.002], ["Zr", 5.543, 4.354, 0.455], ["Zr", 4.654, 8.277, 0.465], ["Zr", 6.428, 0.442, 0.466], ["Al", 8.124, 2.885, 0.968], ["Al", 7.229, 6.809, 0.971], ["Al", 6.348, 10.72, 0.976], ["Al", 1.582, 1.38, 1.456], ["Al", -0.208, 9.225, 1.462], ["Al", 0.691, 5.318, 1.468], ["Al", 3.172, 3.823, 1.946], ["Al", 1.398, 11.644, 1.952], ["Al", 2.284, 7.737, 1.961], ["Al", 4.767, 6.245, 2.439], ["Al", 5.672, 2.323, 2.441], ["Al", 3.897, 10.167, 2.448], ["Al", 7.232, 4.76, 2.901], ["Al", 8.145, 0.814, 2.933], ["Al", 6.36, 8.663, 2.945], ["Zr", 0.82, 3.258, 3.423], ["Zr", -0.951, 11.091, 3.451], ["Zr", -0.093, 7.227, 3.454], ["Al", 3.194, 1.733, 3.896], ["Al", 2.263, 5.683, 3.916], ["Al", 1.411, 9.618, 3.93], ["Zr", 4.651, 4.137, 4.344], ["Zr", 3.789, 8.105, 4.365], ["Zr", 5.556, 0.25, 4.376], ["Al", 7.258, 2.687, 4.806], ["Al", 5.488, 10.499, 4.872], ["Al", 6.349, 6.607, 4.911], ["Al", -0.284, 5.115, 5.315], ["Al", 0.759, 1.129, 5.396], ["Al", -1.038, 9.066, 5.485], ["Al", 2.308, 3.514, 5.802], ["Al", 1.393, 7.65, 5.872], ["Al", 0.55, 11.492, 5.968], ["Al", 3.84, 6.057, 6.225], ["Al", 2.959, 10.007, 6.428], ["Al", 4.784, 2.053, 6.574], ["Al", 7.231, 0.635, 6.65], ["Al", 6.347, 4.414, 6.729], ["Al", 5.493, 8.5, 6.822], ["Zr", -0.046, 3.052, 7.232], ["Al", 1.424, 5.536, 7.337], ["Zr", -0.922, 7.013, 7.532], ["Zr", -1.805, 10.908, 7.621], ["Al", 0.717, 9.525, 7.751], ["Al", 2.384, 1.578, 7.906], ["Zr", 3.559, 4.115, 8.204], ["Al", 5.43, 6.283, 8.335], ["Zr", 2.919, 7.759, 8.361], ["Al", 4.53, 10.257, 8.638], ["Al", 8.141, 1.017, 8.977], ["Al", 5.531, 0.529, 9.327], ["Zr", 6.57, 3.281, 9.461], ["Al", 0.362, 4.696, 9.471], ["Al", -0.59, 8.918, 9.868], ["Al", 0.312, 11.516, 9.909], ["Al", 7.276, 5.979, 10.138], ["Al", 3.919, 2.553, 10.365], ["Zr", 5.672, 8.268, 10.507], ["Al", -2.396, 10.969, 10.602], ["Al", 4.693, 5.364, 10.613], ["Zr", 1.14, 1.984, 10.645], ["Al", 2.214, 4.755, 11.213], ["Al", 3.81, 10.374, 11.239], ["Al", 2.982, 7.64, 11.287], ["Al", 7.405, 1.428, 11.537], ["Al", -0.691, 4.106, 11.847], ["Al", 1.185, 9.72, 11.872], ["Zr", 0.28, 6.964, 11.897], ["Zr", 4.742, 0.667, 12.153], ["Al", 5.667, 3.536, 12.436], ["Al", -1.526, 9.117, 12.6], ["Al", 6.544, 6.408, 12.621], ["Al", 2.037, 0.149, 12.739], ["Al", 2.945, 2.885, 13.064], ["Al", 4.766, 8.527, 13.26], ["Zr", 3.856, 5.779, 13.327], ["Zr", 5.687, 11.219, 13.348], ["Al", 0.27, 2.294, 13.67], ["Al", 1.163, 5.068, 13.851], ["Al", 2.053, 7.902, 13.936], ["Al", 2.978, 10.682, 14.123], ["Al", 6.554, 1.697, 14.338], ["Al", -0.619, 7.282, 14.599], ["Zr", 7.466, 4.57, 14.606], ["Zr", 0.264, 9.994, 14.674], ["Al", 3.84, 1.083, 14.988], ["Al", 4.762, 3.848, 15.177], ["Al", 5.667, 6.658, 15.289]], "upper_crystal": {"fills_the_heights_above_A": 15.374, "vectors_A": [[9.0065, 0.0, 0.0], [-2.667, 11.7498, 0.0], [3.6002, -1.2186, 1.3065]], "atoms_A": [["Zr", -1.545, 4.561, 14.548], ["Zr", -1.583, -4.996, 5.579], ["Al", -2.442, 4.83, 17.249], ["Al", -3.34, 6.658, 15.289], ["Al", -2.454, 1.697, 14.309], ["Al", -3.352, 3.525, 12.35], ["Al", -1.558, 1.357, 11.54], ["Al", -1.569, -1.792, 8.587]]}}, "notes_on_the_results": {"doubts": ["In r²SCAN: a crystal's potential in the slab strays from its bulk's by over 0.15 eV somewhere, so the slab may be too short."]}, "run_times": ["r²SCAN relaxation of the bulk, in our DFT code (8 atoms): 280 s on 16 vCPUs (Intel Xeon).", "r²SCAN relaxation of the two strained crystals, in our DFT code (8 atoms): 1,275 s on 16 vCPUs (Intel Xeon 6975P-C).", "search for the boundary's low forms, on the learned potentials NEP89, PET-MAD-XS and PET-MAD, 5 runs: 5,439 to 5,478 s each on 32 vCPUs (AMD EPYC).", "anneals by molecular dynamics, and relaxations with a learned potential, and not DFT, 3 runs (184 to 200 atoms): 474 to 603 s each on one shared H100.", "r²SCAN relaxation of a form of the boundary, in our DFT code, 12 runs (184 to 200 atoms): 10 to 24 s each on one H100.", "r²SCAN single points of the grains' perfect crystals, in our DFT code, 2 runs (8 atoms): 9 to 22 s each on one H100.", "r²SCAN single point of the bicrystal, in our DFT code, 2 runs (184 atoms): 35 to 36 s each on one H100.", "PBEsol relaxation of the bulk, in our DFT code (8 atoms): 26 s on one H100.", "PBEsol single point of the bicrystal, in our DFT code (184 atoms): 17 s on one H100.", "PBEsol single points of the grains' perfect crystals, in our DFT code (8 atoms): 15 s on one H100.", "RPBE relaxation of the bulk, in our DFT code (8 atoms): 16 s on one H100.", "RPBE single point of the bicrystal, in our DFT code (184 atoms): 21 s on one H100.", "RPBE single points of the grains' perfect crystals, in our DFT code (8 atoms): 18 s on one H100.", "r²SCAN transmission in our DFT code, 2 runs (279 atoms): 70 to 74 s each on one H100.", "PBEsol transmission in our DFT code (279 atoms): 61 s on one H100.", "LAK transmission in our DFT code (279 atoms): 155 s on one H100."]}